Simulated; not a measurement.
{"formula": "CeNiSiH2", "space_group": "P6_3/mmc", "property": "band gap", "method": {"name": "HSE06, without phonons or spin–orbit coupling", "program": "dft", "known_error": "In our tests HSE06 closed several narrow gaps, of up to 0.3 eV, and an optical one of 0.75 eV. A zero can also be false where the real crystal has a lower symmetry."}, "notes": ["The run keeps the crystal's symmetry, so it could miss a gap that needs orbitals or charges to order.", "The remaining notes are on the crystal's structure and ground state.", "r²SCAN leaves the 4f electron of trivalent Ce at the Fermi level, which can make an insulator a metal. A partly filled 4f shell has several states in r²SCAN, and a calculation can end in one that is up to 0.1 eV per atom above the lowest."], "caution": "The crystal's structure or ground state is in some doubt; see the notes after the results.", "values": {"band_gap_eV": 0.0, "sizes_of_the_largest_moments_within_atomic_spheres_μB": {"Ce": 0.88}}, "structure": {"cell": {"a": 4.081, "c": 8.057}, "sites": [["Ce", "2a", 0, 0, 0], ["Ni", "2c", "1/3", "2/3", 0.25], ["Si", "2d", "1/3", "2/3", 0.75], ["H", "4f", "1/3", "2/3", 0.0522]], "relaxed_in": "r²SCAN", "starting_structure": "a calculated one, made by putting other elements into a structure from the Materials Project or the Crystallography Open Database and relaxing it with the learned potential PET-OMat"}, "ground_state": {"method": "r²SCAN", "program": "dft", "energy_above_hull_meV_per_atom": 7, "band_gap_eV": 0.0, "magnetic_order": "antiferromagnetic"}, "notes_on_the_results": {"notes": ["The remaining notes are on the crystal's structure and ground state.", "Only some starts reach its moments, and DFT often gives such a metal moments that the real one lacks, so this one's may not be real."]}, "run_times": {"this_property": ["HSE06 single point with band energies, 2 runs (20 atoms, 72 k-points, bands at 13 k-points, spin-polarised): 46 to 47 min each on 16 vCPUs (Intel Xeon).", "PBEsol+U single point, 2 runs (20 atoms, 12 k-points, spin-polarised): 17 s to 2.5 min each on 4 vCPUs (Intel Xeon).", "PBEsol+U search for the lowest filling of the orbitals (20 atoms, 12 k-points, spin-polarised, light settings): 46 s on 4 vCPUs (Intel Xeon).", "Together these used 25 vCPU-hours."]}}